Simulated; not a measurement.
{"formula": "Ag2InGaTe2Se2", "space_group": "C2", "property": "Pockels effect", "method": {"name": "r²SCAN perturbation theory for χ⁽²⁾, the Raman tensors and the Born charges, and r²SCAN+rVV10 finite displacements for the vibrations at Γ, in a clamped cell at 0 K and at low optical frequency", "program": "The DFT code, with our own scripts for combining those by Veithen, Gonze and Ghosez's formula", "known_error": "The error of these figures isn't known, since our tests against measurement counted no such run."}, "notes": ["The values leave out spin–orbit coupling.", "The remaining notes are on the crystal's structure and ground state.", "r²SCAN+rVV10 puts Cu's and Ag's filled d levels too high, so such a compound's gap is typically 0.6 to 1.1 eV too narrow, and can close.", "With spin–orbit coupling a gap in r²SCAN+rVV10 is usually too narrow, so it needn't be nearer the real one than the gap without."], "caution": "Some of these results are doubtful; see the notes after them.", "structure": {"cell": {"a": 8.83, "b": 11.851, "c": 6.151, "beta": 134.28}, "sites": [["Ag", "2a", 0, 0, 0], ["Ag", "2b", 0, 0.7795, 0.5], ["In", "2a", 0, 0.5123, 0], ["Ga", "2b", 0, 0.2735, 0.5], ["Te", "4c", 0.2356, 0.1477, 0.4864], ["Se", "4c", 0.225, 0.3864, 0.9617]], "relaxed_in": "r²SCAN+rVV10", "starting_structure": "a calculated one from the Materials Project"}, "values": {"largest_r_pm_per_V": null, "largest_n3r_pm_per_V": null, "largest_n3r_over_the_permittivity_along_the_field_pm_per_V": null}, "ground_state": {"method": "r²SCAN+rVV10", "program": "dft", "energy_above_hull_meV_per_atom": 24, "magnetic_order": "none"}, "notes_on_the_results": {"notes": ["This run failed a check, so its figures are only in these notes, as calculated, and aren't given as values. In r²SCAN+rVV10 the least direct gap is only 0.65 eV, under our limit of 0.7 eV, below which a response of third order depends strongly on the gap, and may not be converged.", "The electrons' response keeps r²SCAN's own gap, which is about 0.7 eV on its k-mesh, though a mesh can miss the band edges. The cell is clamped, as above its acoustic resonances, so the part that a piezoelectric strain adds is left out.", "r in pm/V, with its electrons' and its ions' parts in brackets, and x along a, y along b and z normal to both: r₆₁ = +6.49 (+5.87, +0.62), r₁₂ = +6.23 (+5.87, +0.37), r₄₃ = −4.72 (−3.07, −1.65), r₃₂ = −3.34 (−3.10, −0.24), r₆₃ = −1.55 (−1.46, −0.08), r₄₁ = −1.44 (−1.41, −0.03), and the other independent entries are smaller.", "The largest coefficient for any polarisation of the light and direction of the field is 7.81 pm/V, for light polarised at θ = 84° from z and φ = 143° from x, and a field at θ = 83° from z and φ = 145° from x. The clamped permittivity along that field is 11.5.", "Of that coefficient, taken as positive, the electrons give +7.17 pm/V and the ions +0.64. The ions' largest parts come from the vibrations at 141 cm⁻¹ (+0.33 pm/V, with its kinetic energy 79% on Se and 10% on Ag), 137 cm⁻¹ (+0.23 pm/V, with 60% on Te and 40% on Ag) and 152 cm⁻¹ (+0.23 pm/V, with 64% on Se and 31% on Ag).", "The electrons' refractive index n at low frequency is 2.975 for light polarised at θ = 39° from z and φ = 0° from x; 2.989 along b; 2.996 at θ = 51° from z and φ = 180° from x (x lies along a, and z is normal to a and b). A field E changes the refractive index n by −n³rE/2.", "The product n³r reaches 209 pm/V, for about the same light and field as r.", "The ratio of n³r to the clamped permittivity along the field reaches 18.1 pm/V, for about the same light and field as r."]}, "run_times": {"this_property": ["r²SCAN DFPT Raman tensors and χ⁽²⁾ with their ground state (8 atoms, 4×4×4 k-mesh, 539-point k-mesh for the density and further k-points of its own for the field's response): 16 min on 16 vCPUs (AMD EPYC).", "r²SCAN+rVV10 finite-difference Γ-point phonons with their ground state (8 atoms, 180 k-points): 11 s on one H100 GPU.", "r²SCAN DFPT permittivity and Born charges with their ground state (8 atoms, 180 k-points, further k-points of its own for the field's response): 3.7 min on 16 vCPUs (AMD EPYC).", "Together these used 5.4 vCPU-hours and 11 s of an H100."]}}